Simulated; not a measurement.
{"formula": "PtRhSe4", "space_group": "C2/m", "property": "optical response and colour of a metal", "method": {"name": "r²SCAN+rVV10", "program": "dft", "known_error": "In our tests on 21 metals, its reflectance near 633 nm missed the measured one by 4 percentage points in the median, but by 19 to 28 in copper, TiN and AuAl₂, and in an earlier test by 38 in VN."}, "notes": ["The spectrum is that of independent particles, without local fields or spin–orbit coupling. The free electrons' damping isn't calculated, but taken as 0.1 eV. The transitions between bands are smeared by 0.1 eV, and their lifetimes, which would smooth peaks and dips, are left out.", "A reflectance is a flat surface's at normal incidence, and the colour is that of its mirror reflection in daylight. They and ε are means over polarisations. The film is free-standing and has that mean ε, and the sunlight is AM1.5G. The sphere is far smaller than the wavelength, and a value for a range is a mean over photon energy.", "Local fields would change ε most for light polarised perpendicular to its layers.", "The lowest plasmon is taken as the first energy at which ε₁ rises through zero with an ε₂ under 2, or under 5 if that zero is sharp. The strongest peak of energy loss can lie far higher. Over 8 eV ε₁ often grazes zero, so the plasmon can be many eV wide, and another zero could have counted. Its energy hasn't been tested against measurement."], "values": {"unscreened_plasma_energy_of_free_electrons_eV": 3.86, "least_unscreened_plasma_energy_over_polarisations_eV": 3.04, "polarisation_of_plasmon_and_onset": "in the direction in which the crystal conducts best", "lowest_plasmon_eV": 21.62, "interband_onset_eV": null, "reflectance_percent": {"450 nm": 53, "550 nm": 49, "633 nm": 48, "650 nm": 48}, "permittivity_at_633_nm": {"ε1": 7.0, "ε2": 19}, "interband_ε2": {"0.5 eV": 8.9, "0.75 eV": 21, "1 eV": 29, "1.25 eV": 22, "1.5 eV": 18, "2 eV": 19, "3 eV": 16, "5 eV": 6.6}, "colour_CIELAB": {"L*": 76, "a*": 0, "b*": -4, "C*": 4}, "sunlight_absorbed_by_an_opaque_piece_percent": 48, "daylight_through_a_10_nm_film_percent": 23, "width_of_hyperbolic_range_eV": 0.0, "absorption_of_a_small_sphere_in_water_um2_per_um3": {"400 to 700 nm": 13, "700 to 1350 nm": 5.8}, "mean_interband_ε2_from_800_to_2500_nm": 21}, "structure": {"cell": {"a": 11.93, "b": 3.702, "c": 6.433, "beta": 122.7}, "sites": [["Pt", "2a", 0, 0, 0], ["Rh", "2d", 0, 0.5, 0.5], ["Se", "4i", 0.1277, 0, 0.4644], ["Se", "4i", 0.3725, 0, 0.0427]], "relaxed_in": "r²SCAN+rVV10", "starting_structure": "a calculated one from the Alexandria database"}, "ground_state": {"method": "r²SCAN+rVV10", "program": "dft", "energy_above_hull_meV_per_atom": 19, "magnetic_order": "none"}, "notes_on_the_results": {"notes": ["The free electrons' plasma energy is 3.86 eV (4.3 along b, 4.1 at 10° from c and 3.0 at 23° from a). The plasmon is given for light polarised in the direction in which the crystal conducts best. That polarisation's ε₁ first rises through zero at 0.68 eV, but with an ε₂ of 26 that is too damped to count as a plasmon. The lowest zero that is sharp, or has little loss, is the plasmon at 21.62 eV.", "Up to 8 eV, the mean ε₂ of the transitions between bands has local peaks of 29 at 1.0 eV and 20 at 2.5 eV. For light polarised in the direction in which the crystal conducts best, the ε₂ of the transitions between bands is already over 1 at 0.3 eV, the lowest energy that is looked at, so no onset is given. A clear window, in which it stays under 1 just above the plasmon, is looked for only where the plasmon lies under 5 eV.", "At 633 nm, depending on the polarisation, the reflectance runs from 45 to 50%, a contrast of 5 points.", "The absorption of a small sphere of it in water has no strong, clear peak between 0.5 and 5 eV, but rises to 75 μm² per μm³ by 5 eV. The sphere's plasmon needs ε₁ near −3.5 and a small ε₂.", "From 6.07 eV to 7.12 eV, ε₁ is negative for one polarisation and positive for another, and that is the widest of several such stretches. But to count as hyperbolic it has to be larger in size than ε₂ in both, and no such range is 0.05 eV wide. Within that stretch it comes nearest at 6.56 eV, where ε is −1.0 + 4.4i nearly perpendicular to the bc plane and 1.0 + 4.4i along b."]}, "run_times": {"this_property": ["r²SCAN+rVV10 single point with independent-particle optics (6 atoms, 540 k-points, 270-point k-mesh for the optics, 95 bands, k·p interpolation between the k-points): 1.7 min on 4 vCPUs (Intel Xeon)."]}}